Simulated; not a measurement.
{"formula": "ReSi", "space_group": "P2_13", "property": "optical response and colour of a metal", "method": {"name": "r²SCAN", "program": "dft", "known_error": "In our tests on 21 metals, its reflectance near 633 nm missed the measured one by 4 percentage points in the median, but by 19 to 28 in copper, TiN and AuAl₂, and in an earlier test by 38 in VN."}, "notes": ["The spectrum is that of independent particles, without local fields or spin–orbit coupling. The free electrons' damping isn't calculated, but taken as 0.1 eV. The transitions between bands are smeared by 0.1 eV, and their lifetimes, which would smooth peaks and dips, are left out.", "A reflectance is a flat surface's at normal incidence, and the colour is that of its mirror reflection in daylight. They and ε are means over polarisations. The film is free-standing and has that mean ε, and the sunlight is AM1.5G. The sphere is far smaller than the wavelength, and a value for a range is a mean over photon energy. The dip is the lowest clear local minimum from 390 to 750 nm, and its place is only rough.", "The lowest plasmon is taken as the first energy at which ε₁ rises through zero with an ε₂ under 2, or under 5 if that zero is sharp. The strongest peak of energy loss can lie far higher. Over 8 eV ε₁ often grazes zero, so the plasmon can be many eV wide, and another zero could have counted. Its energy hasn't been tested against measurement."], "structure": {"cell": {"a": 4.768}, "sites": [["Re", "4a", 0.1157, 0.1157, 0.1157], ["Si", "4a", 0.4055, 0.4055, 0.4055]], "relaxed_in": "r²SCAN", "starting_structure": "a measured one from the Crystallography Open Database"}, "values": {"unscreened_plasma_energy_of_free_electrons_eV": 3.65, "lowest_plasmon_eV": 23.6, "interband_onset_eV": null, "reflectance_percent": {"450 nm": 45, "550 nm": 46, "633 nm": 40, "650 nm": 37}, "permittivity_at_633_nm": {"ε1": 14, "ε2": 10}, "dip_in_reflectance": {"wavelength_nm": 720, "reflectance_percent": 32}, "interband_ε2": {"0.5 eV": 33, "0.75 eV": 40, "1 eV": 46, "1.25 eV": 24, "1.5 eV": 10, "2 eV": 11, "3 eV": 13, "5 eV": 11}, "colour_CIELAB": {"L*": 73, "a*": -2, "b*": 0, "C*": 2}, "sunlight_absorbed_by_an_opaque_piece_percent": 50, "daylight_through_a_10_nm_film_percent": 27, "absorption_of_a_small_sphere_in_water_um2_per_um3": {"400 to 700 nm": 9.9, "700 to 1350 nm": 7.7}, "mean_interband_ε2_from_800_to_2500_nm": 32}, "ground_state": {"method": "r²SCAN", "program": "dft", "energy_above_hull_meV_per_atom": 52, "magnetic_order": "none"}, "notes_on_the_results": {"notes": ["The DFT code found the electrons' ground state again for the spectrum, with its own PAW datasets, at the structure that an earlier build had relaxed. The spectrum's ε₁ includes, at each photon energy, the part from the empty bands above those that are summed, and from the atoms' cores where their datasets allow that.", "The mean ε₁ first rises through zero at 0.55 eV, but with an ε₂ of 42 that is too damped to count as a plasmon. The lowest zero that is sharp, or has little loss, is the plasmon at 23.60 eV.", "Up to 8 eV, the mean ε₂ of the transitions between bands has 5 peaks, of which the lowest in energy and the most prominent are 46 at 0.9 eV, 18 at 2.6 eV, 14 at 4.7 eV and 19 at 7.4 eV. It is already over 1 at 0.3 eV, the lowest energy that is looked at, so no onset is given. A clear window, in which it stays under 1 just above the plasmon, is looked for only where the plasmon lies under 5 eV.", "Between 0.5 and 5 eV, a small sphere of it in water absorbs with its most prominent peak at 1.50 eV, where its cross-section for each volume is 14 μm² per μm³ and ε is −0.97 + 11i. By 5 eV that cross-section has risen further, to 33. The sphere's plasmon needs ε₁ near −3.5 and a small ε₂."]}, "run_times": {"this_property": ["r²SCAN single point with independent-particle optics (8 atoms, 9×9×9 k-mesh, 57 empty bands, k·p interpolation between the k-points): 29 s on 16 vCPUs (Intel Xeon)."]}}